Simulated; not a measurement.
{"material": "YH₂ on Ge(111)", "family": "metallic compounds on silicon and germanium", "design": {"semiconductor": "Ge", "face": "(111)", "contact": "YH2"}, "name": "YH₂ on Ge(111)", "semiconductor": "Ge", "semiconductor_face": "(111)", "contact": "YH2", "contact_structure": "relaxed from COD 9009050", "contact_space_group": "Fm-3m", "spin": "none, so any magnetic order is left out", "terminating_element": null, "segregated_element": null, "method": "Periodic cells of alternating semiconductor and contact, each with two interfaces and its own orientation of the contact, which takes the strain. The learned potential PET-MAD chose each cell's endings and arrangement. Our DFT code then relaxed all but the semiconductor's middle in r²SCAN (PAW, 480 eV). A barrier joins r²SCAN's Fermi level to the bulk's HSE06 band edges through the electrostatic potential in that middle, with spin–orbit coupling in the valence edge. It and the interface energy are means of the cell's two interfaces. The interface energy is against the bulk semiconductor and the strained contact, whose strain energy is the learned potential's, at the chemical potentials given, which are in the middle of any range that is left free, and against the pure element for any added atoms. That with no reservoir has each cell at the potentials that favour it least, of those that the two crystals allow. A relaxation has settled once its forces are under 0.12 eV/Å and the next step promises under 0.03 eV, or once they are under 0.35 eV/Å and two steps have gained under 0.03 eV.", "check_against_measurements": {"summary": "This method failed its comparison with measurements on such contacts. Against published barriers of 12 compound contacts on Si and Ge, half of them sputtered nitrides and most with one reading, it was 0.30 eV off (root mean square). The difference between two contacts was 0.36 eV off, which is worse than the 0.26 eV of predicting none, and had the right sign in only 7 of 18 pairs that differ by 0.2 eV or more. Three of the nitrides, including the worst miss, had an amorphous layer at the interface, which the calculation lacks, but it fails without them too. SiGe and interface energies are unchecked. So these values are this method's, and aren't known to be a real contact's.", "properties": {}}, "known_limit": "In the comparison with measurements, six of the seven contacts on Ge whose electron barriers were calculated under 0.35 eV measure 0.49 to 0.60 eV. So a low calculated electron barrier on Ge, or a high one for holes, is probably not a real contact's.", "notes": ["every interface is clean and at 0 K; the search lets the outer 3 to 4 Å of each crystal mix, which for a reactive metal can take up most or all of the contact, as that may be only 11 Å thick", "the search is short and can miss the lowest arrangement, and the barriers have no image lowering or band bending", "the k-mesh is shifted to leave out the zone's centre, so states at a band's very edge aren't sampled; a negative barrier means that the Fermi level lies in the band, and its size is rough", "VASP supplied the band edges' small steps from the k-mesh to the true extrema, and the spin–orbit shift"], "caution": "Some of these results are doubtful; see the notes after them.", "electron_barrier_eV": 0.43, "hole_barrier_eV": 0.22, "hse06_band_gap_eV": 0.65, "interface_energy_J_per_m2": 0.43, "interface_energy_with_no_reservoir_J_per_m2": 1.01, "values_are": "means over the cells", "cells_without_a_result": 0, "barrier_standard_error_eV": 0.07, "barrier_standard_error_is": "from the 0.14 eV by which such a contact's cells usually scatter", "chemical_potentials_against_the_elements_eV": {"Ge": 0.0, "Y": -1.22, "H": -0.61}, "cells": [{"contact_face": "(311)", "contact_strains_percent": [-1.3, -5.5], "area_angstrom2": 83.7, "formula": "H56Ge88Y35", "electron_barrier_eV": 0.5, "hole_barrier_eV": 0.15, "interface_energy_J_per_m2": 0.35, "rough_electron_barriers_at_the_semiconductors_upper_and_lower_faces_from_the_field_in_its_middle_eV": [0.28, 0.73], "depth_of_the_deepest_atom_whose_bonding_differs_from_the_bulks_angstrom": 4.1, "k_mesh": [4, 4, 1], "largest_force_eV_per_angstrom": 0.11, "relaxation_settled": true, "thickest_mixed_layer_angstrom": 2.9, "contact_atoms": 91, "contact_atoms_over_3.6_angstrom_from_the_semiconductors": 39, "structure_from_the_learned_potential": {"lattice_angstrom": [[-8.027, 0.0, 0.0], [2.007, -10.427, 0.0], [-3.095, 0.981, 37.173]], "species": ["H", "Y", "Y", "Y", "Y", "H", "H", "H", "H", "H", "H", "H", "Y", "Y", "H", "H", "Y", "Y", "H", "H", "H", "H", "Ge", "Ge", "H", "Y", "Y", "Y", "H", "Ge", "Ge", "Y", "Ge", "Y", "Ge", "Y", "Ge", "Ge", "Ge", "Ge", "Ge", "Ge", "Ge", "Ge", "Ge", "Ge", "Ge", "Ge", "Ge", "Ge", "Ge", "Ge", "Ge", "Ge", "Ge", "Ge", "Ge", "Ge", "Ge", "Ge", "Ge", "Ge", "Ge", "Ge", "Ge", "Ge", "Ge", "Ge", "Ge", "Ge", "Ge", "Ge", "Ge", "Ge", "Ge", "Ge", "Ge", "Ge", "Ge", "Ge", "Ge", "Ge", "Ge", "Ge", "Ge", "Ge", "Ge", "Ge", "Ge", "Ge", "Ge", "Ge", "Ge", "Ge", "Ge", "Ge", "Ge", "Ge", "Ge", "Ge", "Ge", "Ge", "Ge", "Ge", "Ge", "Ge", "Ge", "Ge", "Y", "Ge", "Ge", "Ge", "Ge", "Ge", "Ge", "Ge", "Ge", "Ge", "Ge", "Y", "Y", "Y", "Y", "H", "H", "H", "H", "Y", "Y", "Y", "Y", "H", "H", "H", "H", "H", "H", "H", "H", "H", "H", "H", "H", "Y", "Y", "Y", "Y", "H", "H", "H", "H", "H", "H", "H", "H", "Y", "Y", "Y", "Y", "H", "H", "H", "H", "H", "H", "H", "H", "Y", "Y", "Y", "Y", "H", "H", "H", "H", "H", "H", "H", "H"], "cartesian_positions_angstrom": [[-5.312, -10.822, -16.042], [-5.135, -0.818, -15.942], [-2.601, -3.433, -15.825], [-0.057, -6.032, -15.807], [-5.588, -8.655, -15.669], [0.74, -9.989, -15.471], [-6.67, -2.319, -15.496], [-4.191, -4.845, -15.491], [-1.625, -7.496, -15.415], [0.719, -7.689, -14.644], [-4.224, -2.442, -14.678], [-1.633, -5.063, -14.56], [-8.395, -1.337, -14.259], [-5.831, -3.841, -14.254], [-5.4, -6.716, -14.43], [-2.598, -0.819, -14.192], [-3.266, -6.518, -14.263], [-0.759, -9.123, -14.066], [-1.916, -2.841, -13.788], [-7.307, -5.39, -13.73], [-7.655, -3.137, -13.528], [-2.235, -7.979, -13.136], [-3.812, -10.615, -13.29], [-5.856, -9.524, -12.542], [-4.172, -7.381, -12.605], [-3.6, -1.816, -12.525], [-0.871, -4.349, -12.356], [-6.078, -6.675, -12.32], [-1.294, -10.005, -12.089], [-3.815, -4.736, -12.082], [-0.632, -7.008, -11.168], [-3.075, -8.494, -11.29], [-5.895, -3.818, -11.228], [-6.733, -1.194, -10.566], [-1.36, -2.037, -10.831], [0.202, -9.642, -10.558], [-1.956, -3.414, -8.785], [-2.158, -10.452, -8.825], [-4.075, -6.943, -8.909], [-0.075, -6.928, -8.731], [-5.98, -3.575, -8.671], [-0.04, 0.053, -8.381], [-4.019, -9.162, -7.754], [-3.996, -2.325, -7.847], [-2.106, -5.779, -7.882], [-6.025, -5.884, -7.829], [0.013, -2.352, -7.748], [-0.152, -9.248, -7.715], [0.0, -2.317, -5.325], [0.0, -9.268, -5.325], [-4.013, -2.317, -5.325], [-4.013, -9.268, -5.325], [-6.02, -5.793, -5.325], [-2.007, -5.793, -5.325], [-6.02, -1.158, -4.506], [-6.02, -8.11, -4.506], [-2.007, -1.158, -4.506], [-2.007, -8.11, -4.506], [-4.013, -4.634, -4.506], [0.0, -4.634, -4.506], [-6.02, -1.158, -2.048], [-6.02, -8.11, -2.048], [-2.007, -1.158, -2.048], [-2.007, -8.11, -2.048], [-4.013, -4.634, -2.048], [0.0, -4.634, -2.048], [-4.013, 0.0, -1.229], [-4.013, -6.951, -1.229], [0.0, 0.0, -1.229], [0.0, -6.951, -1.229], [-2.007, -3.476, -1.229], [-6.02, -3.476, -1.229], [-4.013, 0.0, 1.229], [-4.013, -6.951, 1.229], [0.0, 0.0, 1.229], [0.0, -6.951, 1.229], [-2.007, -3.476, 1.229], [-6.02, -3.476, 1.229], [0.0, -9.268, 2.048], [-2.007, -5.793, 2.048], [-4.013, -9.268, 2.048], [-6.02, -5.793, 2.048], [0.0, -2.317, 2.048], [-4.013, -2.317, 2.048], [0.0, -9.268, 4.506], [-2.007, -5.793, 4.506], [-4.013, -9.268, 4.506], [-6.02, -5.793, 4.506], [0.0, -2.317, 4.506], [-4.013, -2.317, 4.506], [-6.02, -8.11, 5.325], [0.0, -4.634, 5.325], [-2.007, -8.11, 5.325], [-4.013, -4.634, 5.325], [-6.02, -1.158, 5.325], [-2.007, -1.158, 5.325], [0.046, -4.569, 7.73], [-4.074, -4.652, 7.785], [-2.044, -8.084, 7.8], [-1.964, -1.213, 7.812], [-6.102, -1.134, 7.809], [-6.034, -8.18, 7.817], [0.057, -6.864, 8.546], [-2.013, -3.577, 8.564], [-4.001, -0.092, 8.565], [-6.029, -3.406, 8.741], [-4.112, -6.941, 8.756], [-0.069, -0.011, 8.846], [-1.804, -8.095, 10.789], [0.264, -6.088, 10.846], [-1.845, -4.43, 10.857], [-4.184, -0.663, 10.945], [-3.878, -5.9, 11.158], [-5.969, -2.738, 11.253], [1.786, -10.196, 11.426], [0.106, -1.991, 12.543], [-0.461, -9.946, 12.554], [-5.33, -4.604, 12.696], [-3.27, -7.41, 13.037], [-3.018, -2.488, 12.98], [-6.224, -7.65, 13.08], [-3.719, -10.306, 13.225], [-0.555, -5.008, 13.301], [-4.63, -1.528, 14.223], [-5.282, -9.266, 14.305], [-2.224, -4.032, 14.31], [0.316, -6.666, 14.314], [-1.269, -8.172, 14.89], [-0.786, -0.346, 14.91], [-6.251, -2.91, 14.958], [-3.802, -5.513, 15.054], [0.897, -8.56, 15.01], [-2.345, -1.825, 15.168], [-6.517, -0.689, 15.257], [-2.839, -9.64, 15.261], [-5.416, -6.983, 15.285], [0.191, -4.343, 15.306], [-1.482, -5.825, 15.329], [-4.027, -3.224, 15.694], [0.003, -2.088, 16.124], [-0.508, -9.931, 16.121], [-5.56, -4.687, 16.174], [-2.989, -7.302, 16.191], [-4.043, -0.98, 16.435], [-4.547, -8.742, 16.438], [-1.562, -3.52, 16.458], [0.938, -6.133, 16.483], [-3.108, -4.975, 17.062], [-0.632, -7.587, 16.958], [-5.678, -2.348, 17.004], [1.868, -10.156, 16.936], [-6.188, -7.793, 17.654], [-3.672, -10.394, 17.655], [-0.674, -5.176, 17.692], [-3.156, -2.567, 17.722], [-7.29, -1.42, 18.135], [-4.767, -4.02, 18.152], [0.233, -9.232, 18.127], [-2.249, -6.65, 18.194], [-3.852, -8.097, 18.49], [-3.364, -0.265, 18.496], [-6.358, -5.482, 18.499], [-0.851, -2.877, 18.493], [-0.921, -0.48, 19.269], [-6.411, -3.084, 19.324], [-1.369, -8.288, 19.392], [-3.874, -5.688, 19.361], [0.042, -4.537, 19.693], [-5.467, -7.142, 19.714], [-2.479, -1.935, 19.696], [-2.981, -9.732, 19.685], [-6.542, -0.775, 20.133], [-4.052, -3.385, 20.174], [0.988, -8.53, 20.112], [-1.504, -6.016, 20.222], [-1.594, -3.597, 20.927], [0.934, -6.221, 20.903], [-4.151, -0.994, 20.9], [-4.601, -8.792, 20.967]]}, "structure_relaxed_in_r2scan": {"lattice_angstrom": [[-8.027, 0.0, 0.0], [2.007, -10.427, 0.0], [-2.982, 1.069, 37.149]], "species": ["H", "Y", "Y", "Y", "Y", "H", "H", "H", "H", "H", "H", "H", "Y", "Y", "H", "H", "Y", "Y", "H", "H", "H", "H", "Ge", "Ge", "H", "Y", "Y", "Y", "H", "Ge", "Ge", "Y", "Ge", "Y", "Ge", "Y", "Ge", "Ge", "Ge", "Ge", "Ge", "Ge", "Ge", "Ge", "Ge", "Ge", "Ge", "Ge", "Ge", "Ge", "Ge", "Ge", "Ge", "Ge", "Ge", "Ge", "Ge", "Ge", "Ge", "Ge", "Ge", "Ge", "Ge", "Ge", "Ge", "Ge", "Ge", "Ge", "Ge", "Ge", "Ge", "Ge", "Ge", "Ge", "Ge", "Ge", "Ge", "Ge", "Ge", "Ge", "Ge", "Ge", "Ge", "Ge", "Ge", "Ge", "Ge", "Ge", "Ge", "Ge", "Ge", "Ge", "Ge", "Ge", "Ge", "Ge", "Ge", "Ge", "Ge", "Ge", "Ge", "Ge", "Ge", "Ge", "Ge", "Ge", "Ge", "Ge", "Y", "Ge", "Ge", "Ge", "Ge", "Ge", "Ge", "Ge", "Ge", "Ge", "Ge", "Y", "Y", "Y", "Y", "H", "H", "H", "H", "Y", "Y", "Y", "Y", "H", "H", "H", "H", "H", "H", "H", "H", "H", "H", "H", "H", "Y", "Y", "Y", "Y", "H", "H", "H", "H", "H", "H", "H", "H", "Y", "Y", "Y", "Y", "H", "H", "H", "H", "H", "H", "H", "H", "Y", "Y", "Y", "Y", "H", "H", "H", "H", "H", "H", "H", "H"], "cartesian_positions_angstrom": [[-5.474, -10.914, -16.246], [-5.213, -0.896, -16.063], [-2.705, -3.537, -15.88], [-0.164, -6.078, -15.876], [-5.71, -8.715, -15.753], [0.631, -10.032, -15.52], [-6.786, -2.362, -15.554], [-4.303, -4.931, -15.479], [-1.72, -7.586, -15.442], [0.627, -7.687, -14.61], [-4.293, -2.477, -14.732], [-1.724, -5.172, -14.555], [-8.49, -1.384, -14.4], [-5.927, -3.84, -14.27], [-5.496, -6.792, -14.519], [-2.675, -0.813, -14.227], [-3.382, -6.636, -14.301], [-0.83, -9.144, -14.07], [-1.994, -2.877, -13.848], [-7.408, -5.4, -13.8], [-7.664, -2.995, -13.325], [-2.286, -7.97, -13.093], [-3.898, -10.512, -13.482], [-5.991, -9.573, -12.657], [-4.239, -7.323, -12.515], [-3.708, -1.813, -12.623], [-0.962, -4.454, -12.469], [-6.219, -6.756, -12.426], [-1.328, -10.068, -12.12], [-3.861, -4.762, -12.23], [-0.721, -7.091, -11.137], [-3.171, -8.587, -11.246], [-5.893, -4.007, -11.22], [-7.032, -1.428, -10.9], [-1.669, -2.297, -10.806], [0.152, -9.767, -10.563], [-1.96, -3.409, -8.623], [-2.168, -10.471, -8.805], [-4.076, -6.956, -8.906], [-0.062, -6.986, -8.716], [-5.96, -3.577, -8.651], [0.109, 0.04, -8.526], [-3.979, -9.149, -7.731], [-4.016, -2.309, -7.806], [-2.094, -5.814, -7.87], [-6.022, -5.904, -7.83], [0.063, -2.331, -7.766], [-0.069, -9.32, -7.738], [0.0, -2.317, -5.325], [0.0, -9.268, -5.325], [-4.013, -2.317, -5.325], [-4.013, -9.268, -5.325], [-6.02, -5.793, -5.325], [-2.007, -5.793, -5.325], [-6.02, -1.158, -4.506], [-6.02, -8.11, -4.506], [-2.007, -1.158, -4.506], [-2.007, -8.11, -4.506], [-4.013, -4.634, -4.506], [0.0, -4.634, -4.506], [-6.02, -1.158, -2.048], [-6.02, -8.11, -2.048], [-2.007, -1.158, -2.048], [-2.007, -8.11, -2.048], [-4.013, -4.634, -2.048], [0.0, -4.634, -2.048], [-4.013, 0.0, -1.229], [-4.013, -6.951, -1.229], [0.0, 0.0, -1.229], [0.0, -6.951, -1.229], [-2.007, -3.476, -1.229], [-6.02, -3.476, -1.229], [-4.013, 0.0, 1.229], [-4.013, -6.951, 1.229], [0.0, 0.0, 1.229], [0.0, -6.951, 1.229], [-2.007, -3.476, 1.229], [-6.02, -3.476, 1.229], [0.0, -9.268, 2.048], [-2.007, -5.793, 2.048], [-4.013, -9.268, 2.048], [-6.02, -5.793, 2.048], [0.0, -2.317, 2.048], [-4.013, -2.317, 2.048], [0.0, -9.268, 4.506], [-2.007, -5.793, 4.506], [-4.013, -9.268, 4.506], [-6.02, -5.793, 4.506], [0.0, -2.317, 4.506], [-4.013, -2.317, 4.506], [-6.02, -8.11, 5.325], [0.0, -4.634, 5.325], [-2.007, -8.11, 5.325], [-4.013, -4.634, 5.325], [-6.02, -1.158, 5.325], [-2.007, -1.158, 5.325], [-0.004, -4.575, 7.721], [-4.085, -4.636, 7.787], [-2.061, -8.087, 7.811], [-1.988, -1.201, 7.809], [-6.119, -1.127, 7.803], [-6.053, -8.178, 7.823], [0.037, -6.865, 8.539], [-2.036, -3.56, 8.58], [-4.031, -0.105, 8.594], [-6.072, -3.417, 8.695], [-4.141, -6.926, 8.736], [-0.09, -0.013, 8.835], [-1.856, -8.118, 10.772], [0.233, -6.115, 10.844], [-1.806, -4.436, 10.855], [-4.125, -0.747, 10.954], [-3.825, -5.903, 11.107], [-5.929, -2.734, 11.176], [1.83, -10.221, 11.407], [0.15, -2.023, 12.54], [-0.438, -9.906, 12.546], [-5.351, -4.647, 12.612], [-3.277, -7.418, 13.017], [-3.003, -2.517, 13.032], [-6.207, -7.689, 13.094], [-3.712, -10.324, 13.2], [-0.501, -5.011, 13.284], [-4.63, -1.503, 14.176], [-5.241, -9.271, 14.306], [-2.15, -4.072, 14.277], [0.362, -6.664, 14.318], [-1.235, -8.159, 14.868], [-0.754, -0.342, 14.86], [-6.206, -2.922, 14.893], [-3.783, -5.503, 15.01], [0.878, -8.618, 14.854], [-2.307, -1.813, 15.112], [-6.452, -0.688, 15.264], [-2.821, -9.612, 15.16], [-5.428, -6.979, 15.218], [0.228, -4.33, 15.244], [-1.43, -5.83, 15.322], [-3.939, -3.241, 15.319], [0.068, -2.085, 16.036], [-0.446, -9.895, 16.039], [-5.489, -4.653, 16.096], [-2.947, -7.258, 16.106], [-4.005, -0.895, 16.408], [-4.496, -8.696, 16.441], [-1.514, -3.482, 16.439], [0.982, -6.071, 16.491], [-3.081, -4.928, 16.969], [-0.58, -7.55, 16.874], [-5.601, -2.339, 16.896], [1.894, -10.132, 16.84], [-6.152, -7.752, 17.595], [-3.629, -10.379, 17.592], [-0.642, -5.14, 17.65], [-3.148, -2.55, 17.608], [-7.247, -1.401, 18.066], [-4.75, -4.002, 18.133], [0.28, -9.194, 18.034], [-2.229, -6.611, 18.131], [-3.812, -8.053, 18.443], [-3.316, -0.245, 18.409], [-6.331, -5.464, 18.456], [-0.812, -2.854, 18.44], [-0.896, -0.476, 19.171], [-6.381, -3.043, 19.256], [-1.334, -8.239, 19.314], [-3.839, -5.673, 19.297], [0.091, -4.506, 19.626], [-5.436, -7.119, 19.632], [-2.454, -1.948, 19.602], [-2.947, -9.704, 19.582], [-6.497, -0.77, 20.065], [-4.032, -3.354, 20.12], [1.006, -8.494, 20.064], [-1.495, -5.987, 20.156], [-1.568, -3.553, 20.893], [0.959, -6.23, 20.853], [-4.159, -0.983, 20.818], [-4.568, -8.772, 20.922]]}}, {"contact_face": "(311)", "contact_strains_percent": [-1.3, -5.5], "area_angstrom2": 83.7, "formula": "H56Ge92Y35", "electron_barrier_eV": 0.35, "hole_barrier_eV": 0.3, "interface_energy_J_per_m2": 0.49, "k_mesh": [4, 2, 1], "largest_force_eV_per_angstrom": 0.097, "relaxation_settled": true, "thickest_mixed_layer_angstrom": 2.6, "contact_atoms": 91, "contact_atoms_over_3.6_angstrom_from_the_semiconductors": 43, "structure_from_the_learned_potential": {"lattice_angstrom": [[0.0, 6.951, 0.0], [-12.04, 0.0, 0.0], [4.606, -2.105, 38.4]], "species": ["Y", "Y", "Y", "Y", "H", "H", "H", "H", "H", "H", "H", "H", "H", "H", "H", "Y", "Y", "Y", "Y", "H", "H", "H", "H", "Y", "Y", "Y", "Y", "Ge", "Ge", "Ge", "Ge", "H", "Ge", "Ge", "Ge", "Ge", "Ge", "Y", "Y", "Ge", "Ge", "Ge", "Ge", "Ge", "Ge", "Ge", "Ge", "Ge", "Ge", "Ge", "Ge", "Ge", "Ge", "Ge", "Ge", "Ge", "Ge", "Ge", "Ge", "Ge", "Ge", "Ge", "Ge", "Ge", "Ge", "Ge", "Ge", "Ge", "Ge", "Ge", "Ge", "Ge", "Ge", "Ge", "Ge", "Ge", "Ge", "Ge", "Ge", "Ge", "Ge", "Ge", "Ge", "Ge", "Ge", "Ge", "Ge", "Ge", "Ge", "Ge", "Ge", "Ge", "Ge", "Ge", "Ge", "Ge", "Ge", "Ge", "Ge", "Ge", "Ge", "Ge", "Ge", "Ge", "Ge", "Ge", "Ge", "Ge", "Ge", "Ge", "Ge", "Ge", "Ge", "Y", "Ge", "Ge", "Ge", "Ge", "Ge", "Ge", "Ge", "Ge", "Ge", "Y", "Y", "Y", "Y", "H", "H", "H", "H", "Y", "H", "Y", "Y", "Y", "H", "H", "H", "H", "H", "H", "H", "H", "H", "H", "H", "Y", "Y", "Y", "Y", "H", "H", "H", "H", "H", "H", "H", "H", "Y", "Y", "Y", "Y", "H", "H", "H", "H", "H", "H", "H", "H", "Y", "Y", "Y", "Y", "H", "H", "H", "H", "H", "H", "H", "H"], "cartesian_positions_angstrom": [[-7.201, 1.747, -16.609], [-7.237, 5.218, -16.587], [-1.219, 3.506, -16.565], [-1.22, -0.021, -16.546], [-11.078, 3.525, -16.331], [-5.065, 5.217, -16.281], [-5.031, 1.729, -16.276], [-11.046, 0.028, -16.262], [-0.543, 1.74, -15.36], [-0.557, 5.214, -15.244], [-6.528, 3.484, -15.345], [-6.574, 0.016, -15.333], [-2.863, 5.191, -15.633], [-8.9, 3.553, -15.354], [-2.906, 1.685, -15.283], [-4.308, 3.468, -15.076], [-10.359, 1.816, -15.109], [-4.351, -0.016, -15.049], [-10.4, 5.228, -15.028], [-8.156, 1.66, -14.588], [-8.192, 5.375, -14.531], [-2.112, 3.461, -14.398], [-2.119, 6.829, -14.366], [-7.617, 3.535, -13.37], [-1.585, 1.66, -13.318], [-1.662, 5.122, -13.086], [-7.621, 0.041, -13.221], [-10.904, 0.222, -12.749], [-11.007, 3.502, -12.801], [-5.211, 1.701, -12.78], [-4.983, 5.335, -12.732], [-8.038, 5.204, -12.03], [-9.291, 1.926, -11.559], [-3.448, 0.3, -11.367], [-0.535, 6.546, -10.945], [-2.696, 3.055, -11.007], [-5.106, 3.525, -11.076], [-9.761, 5.338, -10.81], [-11.889, 2.403, -10.282], [-7.959, 0.021, -8.969], [-3.956, 6.975, -8.824], [-5.966, 3.482, -8.704], [-9.898, 3.49, -8.573], [-12.009, 6.924, -8.523], [-2.072, 3.48, -8.592], [-5.994, 1.139, -7.889], [-7.919, 4.74, -7.807], [-9.884, 1.125, -7.794], [-2.025, 1.151, -7.755], [-4.029, 4.7, -7.79], [-11.994, 4.59, -7.75], [-6.02, 1.158, -5.325], [-8.027, 4.634, -5.325], [-2.007, 1.158, -5.325], [-4.013, 4.634, -5.325], [-10.033, 1.158, -5.325], [0.0, 4.634, -5.325], [-4.013, 2.317, -4.506], [-6.02, 5.793, -4.506], [0.0, 2.317, -4.506], [-2.007, 5.793, -4.506], [-8.027, 2.317, -4.506], [-10.033, 5.793, -4.506], [-4.013, 2.317, -2.048], [-6.02, 5.793, -2.048], [0.0, 2.317, -2.048], [-2.007, 5.793, -2.048], [-8.027, 2.317, -2.048], [-10.033, 5.793, -2.048], [-2.007, 3.476, -1.229], [-4.013, 6.951, -1.229], [-10.033, 3.476, -1.229], [0.0, 6.951, -1.229], [-6.02, 3.476, -1.229], [-8.027, 6.951, -1.229], [-2.007, 3.476, 1.229], [-4.013, 6.951, 1.229], [-10.033, 3.476, 1.229], [0.0, 6.951, 1.229], [-6.02, 3.476, 1.229], [-8.027, 6.951, 1.229], [0.0, 4.634, 2.048], [-2.007, 1.158, 2.048], [-8.027, 4.634, 2.048], [-10.033, 1.158, 2.048], [-4.013, 4.634, 2.048], [-6.02, 1.158, 2.048], [0.0, 4.634, 4.506], [-2.007, 1.158, 4.506], [-8.027, 4.634, 4.506], [-10.033, 1.158, 4.506], [-4.013, 4.634, 4.506], [-6.02, 1.158, 4.506], [-10.033, 5.793, 5.325], [0.0, 2.317, 5.325], [-6.02, 5.793, 5.325], [-8.027, 2.317, 5.325], [-2.007, 5.793, 5.325], [-4.013, 2.317, 5.325], [-6.011, 5.754, 7.728], [-0.025, 2.341, 7.761], [-10.07, 5.844, 7.789], [-3.979, 2.274, 7.804], [-8.015, 2.342, 7.84], [-1.97, 5.774, 7.854], [-8.01, 6.937, 8.54], [-10.073, 3.521, 8.556], [-5.948, 3.457, 8.644], [-4.057, 6.879, 8.697], [-11.974, 0.125, 8.806], [-2.012, 3.443, 8.78], [-7.408, 6.464, 10.849], [-10.83, 3.715, 10.842], [-1.811, 6.408, 11.002], [-5.104, 3.695, 10.998], [-4.903, 6.328, 11.081], [-11.226, 1.18, 11.293], [-2.524, 3.054, 11.324], [-8.651, 4.639, 12.005], [-7.686, 0.776, 12.822], [-6.837, 3.172, 12.84], [-1.089, 1.458, 13.006], [-1.255, 4.611, 13.083], [-4.451, 1.378, 13.463], [-10.526, 6.571, 13.649], [-4.332, 4.833, 13.618], [-10.572, 3.067, 13.686], [-4.007, 3.064, 14.7], [-4.057, 6.625, 14.684], [-10.182, 4.826, 14.851], [-10.154, 1.36, 14.886], [-7.78, 4.926, 15.164], [-8.951, 3.168, 15.101], [-1.796, 6.565, 15.279], [-1.79, 3.068, 15.436], [-7.789, 1.428, 15.435], [-3.18, 1.336, 15.497], [-9.123, 6.609, 15.4], [-5.583, 4.893, 15.535], [-5.562, 1.411, 15.566], [-11.62, 6.571, 15.634], [-3.288, 4.856, 15.688], [-11.594, 3.097, 15.71], [-7.099, 6.574, 16.568], [-7.116, 3.222, 16.556], [-1.109, 4.857, 16.59], [-1.106, 1.318, 16.597], [-4.923, 6.608, 16.828], [-4.947, 3.149, 16.873], [-10.985, 4.846, 16.927], [-11.007, 1.349, 16.948], [-2.782, 3.103, 17.389], [-2.739, 6.598, 17.327], [-8.757, 4.852, 17.244], [-8.814, 1.396, 17.369], [-10.364, 6.572, 18.153], [-10.388, 3.11, 18.151], [-4.374, 1.389, 18.091], [-4.373, 4.874, 18.12], [-8.167, 6.587, 18.587], [-8.18, 3.138, 18.582], [-2.164, 1.368, 18.592], [-2.161, 4.851, 18.592], [0.027, 4.838, 18.908], [0.022, 1.374, 18.922], [-5.967, 6.604, 18.848], [-5.979, 3.142, 18.857], [-7.615, 1.385, 19.82], [-7.606, 4.862, 19.837], [-1.582, 3.112, 19.821], [-1.569, 6.583, 19.807], [-5.407, 1.396, 20.083], [-5.398, 4.869, 20.129], [-11.424, 3.107, 20.144], [-11.418, 6.574, 20.118], [-9.2, 6.587, 20.594], [-9.206, 3.117, 20.546], [-3.21, 1.384, 20.551], [-3.191, 4.857, 20.563], [-4.822, 3.138, 21.358], [-4.786, 6.611, 21.323], [-10.838, 4.862, 21.345], [-10.83, 1.339, 21.326]]}, "structure_relaxed_in_r2scan": {"lattice_angstrom": [[0.0, 6.951, 0.0], [-12.04, 0.0, 0.0], [4.57, -2.115, 38.244]], "species": ["Y", "Y", "Y", "Y", "H", "H", "H", "H", "H", "H", "H", "H", "H", "H", "H", "Y", "Y", "Y", "Y", "H", "H", "H", "H", "Y", "Y", "Y", "Y", "Ge", "Ge", "Ge", "Ge", "H", "Ge", "Ge", "Ge", "Ge", "Ge", "Y", "Y", "Ge", "Ge", "Ge", "Ge", "Ge", "Ge", "Ge", "Ge", "Ge", "Ge", "Ge", "Ge", "Ge", "Ge", "Ge", "Ge", "Ge", "Ge", "Ge", "Ge", "Ge", "Ge", "Ge", "Ge", "Ge", "Ge", "Ge", "Ge", "Ge", "Ge", "Ge", "Ge", "Ge", "Ge", "Ge", "Ge", "Ge", "Ge", "Ge", "Ge", "Ge", "Ge", "Ge", "Ge", "Ge", "Ge", "Ge", "Ge", "Ge", "Ge", "Ge", "Ge", "Ge", "Ge", "Ge", "Ge", "Ge", "Ge", "Ge", "Ge", "Ge", "Ge", "Ge", "Ge", "Ge", "Ge", "Ge", "Ge", "Ge", "Ge", "Ge", "Ge", "Ge", "Ge", "Y", "Ge", "Ge", "Ge", "Ge", "Ge", "Ge", "Ge", "Ge", "Ge", "Y", "Y", "Y", "Y", "H", "H", "H", "H", "Y", "H", "Y", "Y", "Y", "H", "H", "H", "H", "H", "H", "H", "H", "H", "H", "H", "Y", "Y", "Y", "Y", "H", "H", "H", "H", "H", "H", "H", "H", "Y", "Y", "Y", "Y", "H", "H", "H", "H", "H", "H", "H", "H", "Y", "Y", "Y", "Y", "H", "H", "H", "H", "H", "H", "H", "H"], "cartesian_positions_angstrom": [[-7.163, 1.724, -16.536], [-7.182, 5.242, -16.527], [-1.15, 3.502, -16.48], [-1.182, 0.013, -16.457], [-11.023, 3.538, -16.202], [-5.026, 5.193, -16.171], [-5.008, 1.716, -16.164], [-11.018, 0.064, -16.142], [-0.518, 1.74, -15.222], [-0.529, 5.242, -15.154], [-6.504, 3.491, -15.288], [-6.563, 0.007, -15.212], [-2.842, 5.173, -15.446], [-8.892, 3.566, -15.24], [-2.861, 1.649, -15.321], [-4.282, 3.446, -14.991], [-10.328, 1.845, -14.995], [-4.348, -0.028, -14.973], [-10.359, 5.275, -14.956], [-8.121, 1.652, -14.493], [-8.144, 5.414, -14.453], [-2.148, 3.399, -14.283], [-2.133, 6.849, -14.28], [-7.547, 3.56, -13.345], [-1.636, 1.621, -13.145], [-1.736, 5.115, -13.047], [-7.574, 0.052, -13.077], [-10.737, 0.229, -12.657], [-11.192, 3.607, -12.825], [-5.184, 1.693, -12.722], [-5.039, 5.272, -12.725], [-8.078, 5.163, -11.998], [-9.382, 2.147, -11.675], [-3.713, 0.089, -11.433], [-0.466, 6.591, -10.997], [-2.594, 3.217, -10.924], [-4.994, 3.491, -11.07], [-9.798, 5.257, -10.769], [-11.883, 2.412, -10.267], [-7.964, 0.033, -8.994], [-4.014, 6.972, -8.853], [-5.97, 3.468, -8.714], [-9.928, 3.482, -8.503], [-12.029, 6.915, -8.542], [-2.069, 3.505, -8.531], [-6.02, 1.125, -7.879], [-7.929, 4.744, -7.824], [-9.9, 1.103, -7.807], [-2.059, 1.134, -7.782], [-4.052, 4.707, -7.784], [-12.0, 4.588, -7.731], [-6.02, 1.158, -5.325], [-8.027, 4.634, -5.325], [-2.007, 1.158, -5.325], [-4.013, 4.634, -5.325], [-10.033, 1.158, -5.325], [0.0, 4.634, -5.325], [-4.013, 2.317, -4.506], [-6.02, 5.793, -4.506], [0.0, 2.317, -4.506], [-2.007, 5.793, -4.506], [-8.027, 2.317, -4.506], [-10.033, 5.793, -4.506], [-4.013, 2.317, -2.048], [-6.02, 5.793, -2.048], [0.0, 2.317, -2.048], [-2.007, 5.793, -2.048], [-8.027, 2.317, -2.048], [-10.033, 5.793, -2.048], [-2.007, 3.476, -1.229], [-4.013, 6.951, -1.229], [-10.033, 3.476, -1.229], [0.0, 6.951, -1.229], [-6.02, 3.476, -1.229], [-8.027, 6.951, -1.229], [-2.007, 3.476, 1.229], [-4.013, 6.951, 1.229], [-10.033, 3.476, 1.229], [0.0, 6.951, 1.229], [-6.02, 3.476, 1.229], [-8.027, 6.951, 1.229], [0.0, 4.634, 2.048], [-2.007, 1.158, 2.048], [-8.027, 4.634, 2.048], [-10.033, 1.158, 2.048], [-4.013, 4.634, 2.048], [-6.02, 1.158, 2.048], [0.0, 4.634, 4.506], [-2.007, 1.158, 4.506], [-8.027, 4.634, 4.506], [-10.033, 1.158, 4.506], [-4.013, 4.634, 4.506], [-6.02, 1.158, 4.506], [-10.033, 5.793, 5.325], [0.0, 2.317, 5.325], [-6.02, 5.793, 5.325], [-8.027, 2.317, 5.325], [-2.007, 5.793, 5.325], [-4.013, 2.317, 5.325], [-6.023, 5.739, 7.723], [-0.046, 2.302, 7.781], [-10.09, 5.812, 7.78], [-3.993, 2.264, 7.797], [-8.031, 2.325, 7.837], [-1.997, 5.756, 7.87], [-8.031, 6.911, 8.511], [-10.087, 3.491, 8.546], [-5.967, 3.44, 8.61], [-4.088, 6.869, 8.704], [-11.986, 0.069, 8.823], [-2.036, 3.414, 8.786], [-7.467, 6.535, 10.84], [-10.765, 3.796, 10.853], [-1.822, 6.484, 11.049], [-5.071, 3.745, 10.93], [-4.968, 6.34, 11.104], [-11.048, 1.265, 11.285], [-2.594, 2.899, 11.298], [-8.63, 4.682, 12.018], [-7.794, 0.959, 12.743], [-6.748, 3.246, 12.804], [-0.844, 1.323, 13.112], [-1.376, 4.534, 13.018], [-4.371, 1.354, 13.489], [-10.442, 6.616, 13.681], [-4.291, 4.813, 13.637], [-10.562, 3.119, 13.694], [-3.959, 3.05, 14.723], [-4.014, 6.592, 14.665], [-10.136, 4.846, 14.893], [-10.056, 1.422, 14.93], [-7.744, 4.955, 15.146], [-8.782, 3.182, 14.851], [-1.745, 6.522, 15.233], [-1.763, 3.026, 15.42], [-7.756, 1.454, 15.429], [-3.132, 1.28, 15.389], [-9.038, 6.634, 15.356], [-5.56, 4.903, 15.512], [-5.516, 1.41, 15.526], [-11.571, 6.544, 15.621], [-3.274, 4.836, 15.702], [-11.586, 3.095, 15.691], [-7.085, 6.585, 16.528], [-7.131, 3.251, 16.515], [-1.107, 4.828, 16.533], [-1.123, 1.272, 16.56], [-4.924, 6.615, 16.838], [-4.967, 3.161, 16.893], [-11.009, 4.829, 16.952], [-11.034, 1.34, 16.957], [-2.8, 3.075, 17.332], [-2.737, 6.59, 17.267], [-8.765, 4.856, 17.198], [-8.83, 1.387, 17.318], [-10.357, 6.569, 18.125], [-10.367, 3.09, 18.118], [-4.347, 1.396, 18.058], [-4.36, 4.881, 18.102], [-8.153, 6.59, 18.564], [-8.186, 3.137, 18.563], [-2.151, 1.355, 18.568], [-2.144, 4.839, 18.553], [0.026, 4.827, 18.899], [0.024, 1.351, 18.915], [-5.957, 6.593, 18.828], [-5.985, 3.163, 18.841], [-7.616, 1.39, 19.79], [-7.606, 4.864, 19.802], [-1.581, 3.098, 19.775], [-1.565, 6.574, 19.762], [-5.419, 1.402, 20.019], [-5.388, 4.877, 20.102], [-11.435, 3.095, 20.092], [-11.424, 6.558, 20.074], [-9.199, 6.592, 20.538], [-9.21, 3.112, 20.524], [-3.211, 1.376, 20.512], [-3.204, 4.852, 20.504], [-4.806, 3.143, 21.324], [-4.775, 6.619, 21.293], [-10.832, 4.833, 21.311], [-10.813, 1.33, 21.297]]}}, {"contact_face": "(311)", "contact_strains_percent": [-1.3, -5.5], "area_angstrom2": 83.7, "formula": "H61Ge99Y32", "electron_barrier_eV": 0.56, "hole_barrier_eV": 0.09, "interface_energy_J_per_m2": 0.45, "k_mesh": [4, 4, 1], "largest_force_eV_per_angstrom": 0.082, "relaxation_settled": true, "thickest_mixed_layer_angstrom": 0.0, "contact_atoms": 93, "contact_atoms_over_3.6_angstrom_from_the_semiconductors": 51, "structure_from_the_learned_potential": {"lattice_angstrom": [[-8.027, 0.0, 0.0], [2.007, -10.427, 0.0], [1.785, -2.709, 39.99]], "species": ["H", "H", "H", "H", "H", "H", "H", "H", "H", "H", "Y", "Y", "Y", "Y", "H", "H", "H", "H", "H", "H", "H", "H", "Y", "Y", "Y", "Y", "Ge", "Ge", "Ge", "Ge", "Ge", "Ge", "Ge", "Ge", "Ge", "Ge", "Ge", "Ge", "Ge", "Ge", "Ge", "Ge", "Ge", "Ge", "Ge", "Ge", "Ge", "Ge", "Ge", "Ge", "Ge", "Ge", "Ge", "Ge", "Ge", "Ge", "Ge", "Ge", "Ge", "Ge", "Ge", "Ge", "Ge", "Ge", "Ge", "Ge", "Ge", "Ge", "Ge", "Ge", "Ge", "Ge", "Ge", "Ge", "Ge", "Ge", "Ge", "Ge", "Ge", "Ge", "Ge", "Ge", "Ge", "Ge", "Ge", "Ge", "Ge", "Ge", "Ge", "Ge", "Ge", "Ge", "Ge", "Ge", "Ge", "Ge", "Ge", "Ge", "Ge", "Ge", "Ge", "Ge", "Ge", "Ge", "Ge", "Ge", "Ge", "Ge", "Ge", "Ge", "Ge", "Ge", "Ge", "Ge", "Ge", "Ge", "Ge", "Ge", "Ge", "Ge", "Ge", "Ge", "Ge", "Ge", "Ge", "Y", "Y", "Y", "Y", "H", "H", "H", "H", "H", "H", "H", "H", "H", "H", "Y", "Y", "Y", "Y", "H", "H", "H", "H", "H", "H", "H", "H", "H", "Y", "Y", "Y", "Y", "H", "H", "H", "H", "H", "H", "H", "H", "Y", "Y", "Y", "Y", "H", "H", "H", "H", "H", "H", "H", "H", "Y", "Y", "Y", "Y", "H", "H", "H", "H", "H", "H", "H", "H", "Y", "Y", "Y", "Y"], "cartesian_positions_angstrom": [[-1.772, -8.825, -17.387], [-1.223, -1.024, -17.336], [-4.3, -6.169, -17.281], [-6.687, -3.627, -17.267], [-6.614, -5.998, -16.537], [-0.313, -7.309, -16.59], [-1.158, -3.414, -16.444], [-3.698, -0.739, -16.467], [-4.166, -8.512, -16.447], [-5.735, -10.042, -16.482], [-2.58, -7.027, -16.217], [-0.047, -9.674, -16.186], [-7.508, -1.951, -16.078], [-5.123, -4.566, -15.815], [-5.894, -0.47, -15.551], [-3.501, -3.041, -15.519], [-1.083, -5.612, -15.5], [1.487, -8.262, -15.5], [-3.258, -5.311, -15.148], [0.735, -4.423, -15.096], [-5.755, -2.678, -15.009], [-5.304, -6.544, -14.783], [0.535, -6.65, -14.405], [-4.904, -9.26, -14.425], [-4.253, -1.297, -14.314], [-1.837, -3.986, -14.294], [-1.927, -8.705, -14.157], [-1.262, -1.131, -14.14], [-4.038, -4.528, -12.206], [-6.116, -1.059, -12.063], [-0.024, -4.691, -12.023], [-6.1, -8.059, -12.005], [-2.016, -8.14, -11.812], [-1.983, -1.19, -11.797], [-6.057, -3.427, -11.227], [-4.071, -6.86, -11.191], [-2.028, -3.54, -11.038], [-6.031, -10.343, -11.037], [-0.018, -6.933, -11.0], [-4.078, -0.041, -11.008], [-6.022, -3.472, -8.716], [-4.016, -6.922, -8.694], [-2.003, -3.496, -8.586], [-5.991, -10.412, -8.586], [-4.002, -0.032, -8.568], [0.016, -6.954, -8.559], [0.022, -2.32, -7.8], [-6.0, -5.769, -7.797], [-3.991, -9.238, -7.792], [-4.03, -2.349, -7.783], [-2.014, -5.809, -7.782], [0.016, -9.283, -7.773], [0.0, -2.317, -5.325], [0.0, -9.268, -5.325], [-4.013, -2.317, -5.325], [-4.013, -9.268, -5.325], [-6.02, -5.793, -5.325], [-2.007, -5.793, -5.325], [-6.02, -1.158, -4.506], [-6.02, -8.11, -4.506], [-2.007, -1.158, -4.506], [-2.007, -8.11, -4.506], [-4.013, -4.634, -4.506], [0.0, -4.634, -4.506], [-6.02, -1.158, -2.048], [-6.02, -8.11, -2.048], [-2.007, -1.158, -2.048], [-2.007, -8.11, -2.048], [-4.013, -4.634, -2.048], [0.0, -4.634, -2.048], [-4.013, 0.0, -1.229], [-4.013, -6.951, -1.229], [0.0, 0.0, -1.229], [0.0, -6.951, -1.229], [-2.007, -3.476, -1.229], [-6.02, -3.476, -1.229], [-4.013, 0.0, 1.229], [-4.013, -6.951, 1.229], [0.0, 0.0, 1.229], [0.0, -6.951, 1.229], [-2.007, -3.476, 1.229], [-6.02, -3.476, 1.229], [0.0, -9.268, 2.048], [-2.007, -5.793, 2.048], [-4.013, -9.268, 2.048], [-6.02, -5.793, 2.048], [0.0, -2.317, 2.048], [-4.013, -2.317, 2.048], [0.0, -9.268, 4.506], [-2.007, -5.793, 4.506], [-4.013, -9.268, 4.506], [-6.02, -5.793, 4.506], [0.0, -2.317, 4.506], [-4.013, -2.317, 4.506], [-6.02, -8.11, 5.325], [0.0, -4.634, 5.325], [-2.007, -8.11, 5.325], [-4.013, -4.634, 5.325], [-6.02, -1.158, 5.325], [-2.007, -1.158, 5.325], [-6.01, -1.128, 7.771], [-6.022, -8.096, 7.773], [-0.011, -4.61, 7.784], [-2.044, -8.147, 7.791], [-4.002, -4.65, 7.805], [-2.028, -1.159, 7.806], [-0.034, -6.955, 8.518], [-6.009, -3.437, 8.558], [-6.022, -10.409, 8.582], [-2.01, -3.474, 8.659], [-4.024, -6.976, 8.677], [-4.024, -0.02, 8.703], [-0.004, -7.005, 10.943], [-5.98, -3.39, 10.994], [-5.962, -10.414, 11.03], [-1.952, -3.516, 11.137], [-3.98, -7.07, 11.168], [-4.011, -0.072, 11.203], [-6.046, -5.756, 11.71], [0.023, -9.264, 11.928], [0.006, -2.261, 11.992], [-1.939, -5.866, 11.957], [-3.929, -2.416, 12.127], [-3.995, -9.385, 12.248], [-6.564, -5.429, 14.049], [-6.076, -2.527, 14.192], [-0.532, 0.027, 14.226], [-3.602, -5.164, 14.268], [-0.764, -7.472, 14.228], [-2.696, 0.021, 14.747], [-2.132, -3.771, 14.887], [-3.63, -7.382, 14.944], [-4.665, -1.162, 14.944], [-5.225, -9.038, 15.078], [-0.612, -2.112, 15.148], [-6.85, -0.808, 15.376], [0.689, -8.676, 15.347], [-4.418, -3.445, 15.44], [-1.934, -5.958, 15.438], [-3.324, -9.692, 15.605], [-2.836, -1.926, 15.758], [-0.379, -4.511, 15.983], [-5.799, -7.242, 16.035], [-1.714, -8.318, 16.119], [-0.086, -6.876, 16.33], [-6.715, -3.091, 16.302], [-4.226, -5.691, 16.373], [-1.224, -0.414, 16.363], [-3.735, -0.243, 17.016], [-4.134, -8.173, 17.124], [-1.271, -2.872, 17.165], [-6.69, -5.462, 17.206], [-2.604, -6.676, 17.477], [-0.141, -9.221, 17.442], [-5.12, -4.057, 17.518], [0.362, -1.44, 17.438], [-6.061, 0.012, 17.77], [-3.554, -2.565, 17.842], [1.464, -7.838, 18.008], [-1.058, -5.205, 17.97], [-0.993, -7.592, 18.695], [1.498, -10.196, 18.636], [-3.483, -5.023, 18.689], [-6.02, -2.373, 18.652], [-1.946, -3.54, 19.139], [0.596, -6.153, 19.18], [-4.44, -0.915, 19.049], [-4.908, -8.787, 19.109], [-3.339, -7.314, 19.488], [-0.852, -9.886, 19.444], [-5.832, -4.721, 19.527], [-0.34, -2.094, 19.463], [-0.312, -4.495, 20.341], [-5.799, -7.131, 20.355], [-2.837, -1.869, 20.289], [-3.302, -9.717, 20.317], [-1.233, -0.428, 20.62], [-6.734, -3.055, 20.649], [-1.733, -8.237, 20.697], [-4.199, -5.677, 20.715], [-2.649, -4.194, 21.175], [-0.12, -6.815, 21.186], [-5.159, -1.582, 21.086], [-5.643, -9.425, 21.101], [0.412, -1.374, 21.784], [-5.092, -4.011, 21.871], [-0.077, -9.166, 21.78], [-2.6, -6.612, 22.006], [1.536, -7.796, 22.374], [-6.036, 0.048, 22.313], [-1.009, -5.153, 22.373], [-3.555, -2.521, 22.318]]}, "structure_relaxed_in_r2scan": {"lattice_angstrom": [[-8.027, 0.0, 0.0], [2.007, -10.427, 0.0], [1.756, -2.723, 39.92]], "species": ["H", "H", "H", "H", "H", "H", "H", "H", "H", "H", "Y", "Y", "Y", "Y", "H", "H", "H", "H", "H", "H", "H", "H", "Y", "Y", "Y", "Y", "Ge", "Ge", "Ge", "Ge", "Ge", "Ge", "Ge", "Ge", "Ge", "Ge", "Ge", "Ge", "Ge", "Ge", "Ge", "Ge", "Ge", "Ge", "Ge", "Ge", "Ge", "Ge", "Ge", "Ge", "Ge", "Ge", "Ge", "Ge", "Ge", "Ge", "Ge", "Ge", "Ge", "Ge", "Ge", "Ge", "Ge", "Ge", "Ge", "Ge", "Ge", "Ge", "Ge", "Ge", "Ge", "Ge", "Ge", "Ge", "Ge", "Ge", "Ge", "Ge", "Ge", "Ge", "Ge", "Ge", "Ge", "Ge", "Ge", "Ge", "Ge", "Ge", "Ge", "Ge", "Ge", "Ge", "Ge", "Ge", "Ge", "Ge", "Ge", "Ge", "Ge", "Ge", "Ge", "Ge", "Ge", "Ge", "Ge", "Ge", "Ge", "Ge", "Ge", "Ge", "Ge", "Ge", "Ge", "Ge", "Ge", "Ge", "Ge", "Ge", "Ge", "Ge", "Ge", "Ge", "Ge", "Ge", "Ge", "Y", "Y", "Y", "Y", "H", "H", "H", "H", "H", "H", "H", "H", "H", "H", "Y", "Y", "Y", "Y", "H", "H", "H", "H", "H", "H", "H", "H", "H", "Y", "Y", "Y", "Y", "H", "H", "H", "H", "H", "H", "H", "H", "Y", "Y", "Y", "Y", "H", "H", "H", "H", "H", "H", "H", "H", "Y", "Y", "Y", "Y", "H", "H", "H", "H", "H", "H", "H", "H", "Y", "Y", "Y", "Y"], "cartesian_positions_angstrom": [[-1.745, -8.807, -17.327], [-1.193, -1.012, -17.281], [-4.281, -6.143, -17.262], [-6.618, -3.606, -17.247], [-6.612, -5.988, -16.505], [-0.3, -7.374, -16.539], [-1.161, -3.415, -16.402], [-3.701, -0.758, -16.412], [-4.166, -8.512, -16.398], [-5.721, -10.069, -16.459], [-2.589, -7.017, -16.205], [-0.046, -9.702, -16.158], [-7.485, -1.983, -16.034], [-5.106, -4.564, -15.804], [-5.886, -0.495, -15.532], [-3.496, -3.055, -15.511], [-1.073, -5.642, -15.474], [1.487, -8.299, -15.488], [-3.246, -5.312, -15.149], [0.688, -4.341, -15.19], [-5.74, -2.705, -14.976], [-5.281, -6.568, -14.788], [0.523, -6.696, -14.399], [-4.91, -9.282, -14.416], [-4.263, -1.327, -14.273], [-1.805, -4.006, -14.285], [-1.912, -8.741, -14.156], [-1.291, -1.164, -14.148], [-4.076, -4.514, -12.211], [-6.146, -1.037, -12.057], [-0.019, -4.68, -12.029], [-6.102, -8.054, -11.996], [-2.019, -8.144, -11.801], [-1.988, -1.167, -11.782], [-6.069, -3.406, -11.209], [-4.068, -6.853, -11.203], [-2.05, -3.534, -11.057], [-6.04, -10.331, -11.007], [-0.02, -6.918, -11.0], [-4.105, -0.033, -10.999], [-6.032, -3.471, -8.703], [-4.016, -6.921, -8.695], [-2.01, -3.495, -8.591], [-5.997, -10.41, -8.561], [-4.003, -0.042, -8.558], [0.007, -6.957, -8.554], [0.011, -2.324, -7.805], [-6.006, -5.774, -7.805], [-3.99, -9.236, -7.797], [-4.035, -2.355, -7.785], [-2.019, -5.806, -7.786], [0.004, -9.281, -7.774], [0.0, -2.317, -5.325], [0.0, -9.268, -5.325], [-4.013, -2.317, -5.325], [-4.013, -9.268, -5.325], [-6.02, -5.793, -5.325], [-2.007, -5.793, -5.325], [-6.02, -1.158, -4.506], [-6.02, -8.11, -4.506], [-2.007, -1.158, -4.506], [-2.007, -8.11, -4.506], [-4.013, -4.634, -4.506], [0.0, -4.634, -4.506], [-6.02, -1.158, -2.048], [-6.02, -8.11, -2.048], [-2.007, -1.158, -2.048], [-2.007, -8.11, -2.048], [-4.013, -4.634, -2.048], [0.0, -4.634, -2.048], [-4.013, 0.0, -1.229], [-4.013, -6.951, -1.229], [0.0, 0.0, -1.229], [0.0, -6.951, -1.229], [-2.007, -3.476, -1.229], [-6.02, -3.476, -1.229], [-4.013, 0.0, 1.229], [-4.013, -6.951, 1.229], [0.0, 0.0, 1.229], [0.0, -6.951, 1.229], [-2.007, -3.476, 1.229], [-6.02, -3.476, 1.229], [0.0, -9.268, 2.048], [-2.007, -5.793, 2.048], [-4.013, -9.268, 2.048], [-6.02, -5.793, 2.048], [0.0, -2.317, 2.048], [-4.013, -2.317, 2.048], [0.0, -9.268, 4.506], [-2.007, -5.793, 4.506], [-4.013, -9.268, 4.506], [-6.02, -5.793, 4.506], [0.0, -2.317, 4.506], [-4.013, -2.317, 4.506], [-6.02, -8.11, 5.325], [0.0, -4.634, 5.325], [-2.007, -8.11, 5.325], [-4.013, -4.634, 5.325], [-6.02, -1.158, 5.325], [-2.007, -1.158, 5.325], [-6.003, -1.128, 7.773], [-6.011, -8.097, 7.775], [-0.001, -4.61, 7.788], [-2.035, -8.142, 7.8], [-3.997, -4.647, 7.812], [-2.014, -1.157, 7.81], [-0.02, -6.953, 8.516], [-6.003, -3.436, 8.56], [-6.014, -10.406, 8.574], [-2.002, -3.473, 8.649], [-4.019, -6.97, 8.672], [-4.011, -0.02, 8.696], [0.016, -7.011, 10.947], [-5.969, -3.389, 11.006], [-5.94, -10.42, 11.023], [-1.938, -3.518, 11.125], [-3.96, -7.077, 11.173], [-4.0, -0.072, 11.198], [-6.027, -5.755, 11.72], [0.043, -9.268, 11.926], [0.008, -2.259, 12.0], [-1.916, -5.862, 11.95], [-3.906, -2.424, 12.128], [-3.978, -9.393, 12.255], [-6.553, -5.405, 14.075], [-6.074, -2.509, 14.197], [-0.527, 0.027, 14.224], [-3.59, -5.146, 14.237], [-0.748, -7.458, 14.222], [-2.715, 0.028, 14.781], [-2.139, -3.752, 14.875], [-3.629, -7.387, 15.0], [-4.659, -1.158, 14.968], [-5.222, -9.043, 15.08], [-0.596, -2.142, 15.17], [-6.858, -0.811, 15.362], [0.699, -8.665, 15.352], [-4.419, -3.437, 15.453], [-1.935, -5.932, 15.412], [-3.319, -9.693, 15.654], [-2.839, -1.935, 15.806], [-0.398, -4.486, 15.976], [-5.787, -7.239, 16.051], [-1.693, -8.32, 16.096], [-0.104, -6.823, 16.275], [-6.705, -3.079, 16.287], [-4.22, -5.677, 16.339], [-1.199, -0.418, 16.346], [-3.765, -0.259, 17.025], [-4.148, -8.18, 17.137], [-1.29, -2.883, 17.16], [-6.707, -5.474, 17.171], [-2.614, -6.679, 17.478], [-0.154, -9.259, 17.461], [-5.126, -4.074, 17.514], [0.357, -1.438, 17.454], [-6.05, 0.02, 17.721], [-3.558, -2.567, 17.806], [1.448, -7.846, 17.959], [-1.059, -5.198, 17.93], [-0.996, -7.6, 18.662], [1.493, -10.196, 18.612], [-3.488, -5.024, 18.652], [-6.022, -2.374, 18.619], [-1.936, -3.546, 19.123], [0.591, -6.146, 19.165], [-4.45, -0.918, 19.061], [-4.921, -8.776, 19.102], [-3.341, -7.321, 19.478], [-0.851, -9.89, 19.443], [-5.837, -4.718, 19.508], [-0.342, -2.087, 19.46], [-0.314, -4.501, 20.323], [-5.796, -7.128, 20.326], [-2.826, -1.872, 20.275], [-3.303, -9.702, 20.291], [-1.232, -0.425, 20.611], [-6.743, -3.059, 20.628], [-1.717, -8.236, 20.662], [-4.204, -5.663, 20.685], [-2.649, -4.193, 21.17], [-0.122, -6.813, 21.172], [-5.161, -1.583, 21.072], [-5.644, -9.407, 21.094], [0.404, -1.385, 21.793], [-5.095, -4.032, 21.877], [-0.073, -9.147, 21.783], [-2.616, -6.627, 22.021], [1.544, -7.761, 22.322], [-6.05, 0.062, 22.251], [-1.014, -5.159, 22.346], [-3.559, -2.517, 22.261]]}}, {"contact_face": "(100)", "contact_strains_percent": [-4.5, -5.5], "area_angstrom2": 97.6, "formula": "H82Ge114Y46", "electron_barrier_eV": 0.3, "hole_barrier_eV": 0.35, "interface_energy_J_per_m2": 0.43, "k_mesh": [4, 2, 1], "largest_force_eV_per_angstrom": 0.175, "relaxation_settled": true, "thickest_mixed_layer_angstrom": 1.3, "contact_atoms": 128, "contact_atoms_over_3.6_angstrom_from_the_semiconductors": 89, "structure_from_the_learned_potential": {"lattice_angstrom": [[0.0, 6.951, 0.0], [-14.047, -3.476, 0.0], [6.646, 1.298, 41.934]], "species": ["Y", "Y", "Y", "Y", "Y", "Y", "Y", "Y", "H", "H", "H", "H", "H", "H", "H", "H", "H", "H", "H", "H", "H", "H", "H", "H", "Ge", "Y", "Y", "Y", "Y", "Y", "Y", "Y", "H", "Ge", "Ge", "Ge", "Ge", "Ge", "Ge", "Ge", "Ge", "Ge", "Ge", "Ge", "Ge", "Ge", "Ge", "Ge", "Ge", "Ge", "Ge", "Ge", "Ge", "Ge", "Ge", "Ge", "Ge", "Ge", "Ge", "Ge", "Ge", "Ge", "Ge", "Ge", "Ge", "Ge", "Ge", "Ge", "Ge", "Ge", "Ge", "Ge", "Ge", "Ge", "Ge", "Ge", "Ge", "Ge", "Ge", "Ge", "Ge", "Ge", "Ge", "Ge", "Ge", "Ge", "Ge", "Ge", "Ge", "Ge", "Ge", "Ge", "Ge", "Ge", "Ge", "Ge", "Ge", "Ge", "Ge", "Ge", "Ge", "Ge", "Ge", "Ge", "Ge", "Ge", "Ge", "Ge", "Ge", "Ge", "Ge", "Ge", "Ge", "Ge", "Ge", "Ge", "Ge", "Ge", "Ge", "Ge", "Ge", "Ge", "Ge", "Ge", "Ge", "Ge", "Ge", "Ge", "Ge", "Ge", "Ge", "Ge", "Ge", "Ge", "Ge", "Ge", "Ge", "Ge", "Ge", "Ge", "Ge", "Ge", "Ge", "Ge", "Ge", "H", "Y", "Y", "Y", "Y", "Y", "Y", "Y", "Ge", "H", "H", "H", "H", "H", "H", "H", "H", "H", "H", "H", "H", "H", "H", "H", "H", "Y", "Y", "Y", "Y", "Y", "Y", "Y", "Y", "H", "H", "H", "H", "H", "H", "H", "H", "H", "H", "H", "H", "H", "H", "H", "H", "Y", "Y", "Y", "Y", "Y", "Y", "Y", "Y", "H", "H", "H", "H", "H", "H", "H", "H", "H", "H", "H", "H", "H", "H", "H", "H", "Y", "Y", "Y", "Y", "Y", "Y", "Y", "Y", "H", "H", "H", "H", "H", "H", "H", "H", "H", "H", "H", "H", "H", "H", "H", "H"], "cartesian_positions_angstrom": [[-4.255, 5.426, -16.921], [-4.218, 1.906, -16.933], [-7.732, 1.956, -16.912], [-11.209, 1.971, -16.817], [-0.711, 1.944, -16.818], [-0.714, 5.426, -16.818], [-7.691, -1.491, -16.868], [-11.2, -1.506, -16.811], [-9.014, 0.246, -16.433], [-3.047, 0.18, -16.397], [-5.957, 4.53, -16.122], [-5.971, 2.26, -15.85], [-4.088, 3.586, -15.55], [-2.489, 5.331, -15.495], [-13.01, 1.984, -15.447], [-12.968, -1.49, -15.446], [-0.602, 3.696, -15.391], [-9.468, 2.054, -15.406], [-9.404, -1.552, -15.404], [-0.919, 0.211, -15.364], [-11.318, 3.722, -15.363], [-2.48, 1.944, -15.402], [-11.034, 0.248, -15.344], [-7.774, 3.696, -15.367], [-6.05, 0.278, -14.876], [-8.998, 0.28, -14.216], [-5.848, 3.613, -14.209], [-3.122, 0.125, -14.197], [-12.795, 0.26, -14.124], [-13.21, -3.216, -14.137], [-2.403, 3.675, -14.12], [-9.546, 3.729, -14.087], [-4.051, 4.983, -13.907], [-6.104, -1.101, -12.191], [-7.982, 2.282, -12.066], [-11.869, 2.253, -12.025], [-3.999, 2.258, -12.052], [-0.102, 2.246, -12.025], [-1.822, 5.729, -11.976], [-10.16, -1.2, -11.982], [-4.021, -0.075, -11.158], [-6.002, 3.478, -11.113], [-8.062, -0.023, -11.107], [-12.112, -0.037, -11.036], [-13.923, 3.432, -11.034], [-2.032, 3.422, -11.01], [-9.951, 3.445, -11.006], [-4.011, -0.013, -8.682], [-6.007, 3.46, -8.648], [-8.025, 0.004, -8.645], [-12.054, 0.017, -8.59], [-14.016, 3.489, -8.589], [-2.01, 3.47, -8.574], [-10.012, 3.486, -8.571], [-6.009, 1.147, -7.809], [-4.022, 4.638, -7.798], [-2.012, 1.142, -7.799], [-7.997, 4.642, -7.795], [-10.024, 1.157, -7.79], [-12.024, -2.3, -7.776], [-0.006, 4.646, -7.778], [-8.027, 4.634, -5.325], [-4.013, 4.634, -5.325], [-6.02, 1.158, -5.325], [0.0, 4.634, -5.325], [-2.007, 1.158, -5.325], [-10.033, 1.158, -5.325], [-12.04, -2.317, -5.325], [-6.02, -1.158, -4.506], [-2.007, 5.793, -4.506], [-4.013, 2.317, -4.506], [-12.04, 2.317, -4.506], [0.0, 2.317, -4.506], [-8.027, 2.317, -4.506], [-10.033, -1.158, -4.506], [-6.02, -1.158, -2.048], [-2.007, 5.793, -2.048], [-4.013, 2.317, -2.048], [-12.04, 2.317, -2.048], [0.0, 2.317, -2.048], [-8.027, 2.317, -2.048], [-10.033, -1.158, -2.048], [-4.013, 0.0, -1.229], [0.0, 6.951, -1.229], [-2.007, 3.476, -1.229], [-10.033, 3.476, -1.229], [-12.04, 0.0, -1.229], [-6.02, 3.476, -1.229], [-8.027, 0.0, -1.229], [-4.013, 0.0, 1.229], [0.0, 6.951, 1.229], [-2.007, 3.476, 1.229], [-10.033, 3.476, 1.229], [-12.04, 0.0, 1.229], [-6.02, 3.476, 1.229], [-8.027, 0.0, 1.229], [-2.007, 1.158, 2.048], [-12.04, -2.317, 2.048], [0.0, 4.634, 2.048], [-8.027, 4.634, 2.048], [-10.033, 1.158, 2.048], [-4.013, 4.634, 2.048], [-6.02, 1.158, 2.048], [-2.007, 1.158, 4.506], [-12.04, -2.317, 4.506], [0.0, 4.634, 4.506], [-8.027, 4.634, 4.506], [-10.033, 1.158, 4.506], [-4.013, 4.634, 4.506], [-6.02, 1.158, 4.506], [0.0, 2.317, 5.325], [-10.033, -1.158, 5.325], [-12.04, 2.317, 5.325], [-6.02, -1.158, 5.325], [-8.027, 2.317, 5.325], [-2.007, 5.793, 5.325], [-4.013, 2.317, 5.325], [-14.041, -1.175, 7.778], [-2.022, 5.774, 7.776], [-4.021, 2.316, 7.79], [-6.049, -1.165, 7.789], [-12.028, 2.332, 7.799], [-10.024, -1.163, 7.794], [-8.035, 2.338, 7.799], [-12.036, 0.002, 8.573], [-4.035, -0.013, 8.574], [-0.026, 6.932, 8.589], [-1.993, 3.457, 8.591], [-8.039, 0.027, 8.62], [-6.019, 3.476, 8.641], [-10.03, 3.491, 8.688], [-12.01, 0.039, 11.013], [-4.091, 0.02, 11.013], [-0.102, 0.027, 11.036], [-1.936, 3.505, 11.04], [-8.042, 0.001, 11.074], [-5.999, 3.514, 11.103], [-9.996, 3.551, 11.17], [-12.196, -2.278, 11.974], [-3.893, 4.654, 11.999], [-2.16, 1.206, 12.011], [-10.037, 1.2, 12.038], [-13.941, 1.212, 12.032], [-6.08, 1.192, 12.042], [-7.934, 4.643, 12.201], [-9.974, -1.557, 13.968], [-4.521, -0.26, 14.081], [-11.642, -0.238, 14.12], [-1.285, 3.206, 14.127], [-0.854, 6.679, 14.137], [-10.911, 3.294, 14.206], [-8.192, -0.085, 14.248], [-5.165, 3.172, 14.216], [-8.053, 2.902, 15.096], [-6.28, -0.236, 15.368], [-3.053, 3.219, 15.346], [-2.751, -0.25, 15.358], [-11.58, 1.5, 15.402], [-4.695, 5.022, 15.388], [-13.146, 3.248, 15.367], [-13.456, -0.232, 15.382], [-4.62, 1.416, 15.411], [-1.059, 1.484, 15.45], [-1.106, 4.958, 15.45], [-11.576, -1.88, 15.492], [-9.982, -0.129, 15.559], [-8.118, -1.652, 15.62], [-11.014, 3.279, 16.416], [-5.096, 3.244, 16.431], [-8.09, 0.203, 16.601], [-6.407, 4.975, 16.847], [-2.883, 4.968, 16.806], [-13.344, -1.967, 16.814], [-13.351, 1.516, 16.812], [-2.864, 1.497, 16.812], [-9.787, -1.956, 16.884], [-6.372, 1.494, 16.965], [-9.807, 1.528, 16.974], [-8.091, -1.95, 18.295], [-11.6, -1.952, 18.213], [-1.088, 1.512, 18.152], [-4.574, 1.512, 18.252], [-8.088, 1.544, 18.398], [-11.627, 1.522, 18.23], [-1.094, 4.987, 18.141], [-4.608, 4.988, 18.22], [-9.811, 3.29, 18.356], [-13.345, 3.25, 18.192], [-2.85, -0.24, 18.18], [-6.345, -0.256, 18.301], [-9.842, -0.239, 18.312], [-13.37, -0.223, 18.183], [-2.875, 3.242, 18.19], [-6.371, 3.266, 18.339], [-11.62, -0.222, 19.592], [-1.093, 3.252, 19.541], [-4.588, 3.256, 19.64], [-8.084, 3.265, 19.686], [-11.615, 3.257, 19.617], [-1.09, -0.23, 19.541], [-4.583, -0.233, 19.611], [-8.086, -0.224, 19.684], [-9.866, -0.22, 20.975], [-13.39, -0.22, 20.908], [-2.826, 3.262, 20.95], [-6.318, 3.259, 21.023], [-9.871, 3.25, 20.985], [-13.39, 3.252, 20.914], [-2.825, -0.221, 20.945], [-6.324, -0.22, 21.012], [-11.606, -1.958, 20.96], [-1.1, 1.512, 20.918], [-4.595, 1.512, 20.987], [-8.085, 1.514, 21.036], [-11.608, 1.514, 20.967], [-1.096, 4.99, 20.929], [-4.589, 4.992, 20.999], [-8.078, -1.95, 21.039], [-13.384, 1.509, 22.263], [-2.83, 5.0, 22.333], [-6.327, 4.996, 22.397], [-9.854, -1.964, 22.319], [-13.387, -1.96, 22.27], [-2.833, 1.518, 22.297], [-6.33, 1.515, 22.394], [-9.855, 1.508, 22.35], [-11.646, 1.505, 23.665], [-1.057, 5.009, 23.686], [-4.573, 5.007, 23.751], [-8.121, -1.963, 23.741], [-11.654, -1.986, 23.587], [-1.06, 1.524, 23.614], [-4.554, 1.527, 23.742], [-8.099, 1.51, 23.749], [-13.382, -0.22, 23.638], [-2.85, 3.264, 23.688], [-6.333, 3.255, 23.779], [-9.861, 3.244, 23.717], [-13.381, 3.258, 23.62], [-2.822, -0.213, 23.713], [-6.331, -0.218, 23.787], [-9.837, -0.233, 23.708]]}, "structure_relaxed_in_r2scan": {"lattice_angstrom": [[0.0, 6.951, 0.0], [-14.047, -3.476, 0.0], [6.638, 1.385, 41.935]], "species": ["Y", "Y", "Y", "Y", "Y", "Y", "Y", "Y", "H", "H", "H", "H", "H", "H", "H", "H", "H", "H", "H", "H", "H", "H", "H", "H", "Ge", "Y", "Y", "Y", "Y", "Y", "Y", "Y", "H", "Ge", "Ge", "Ge", "Ge", "Ge", "Ge", "Ge", "Ge", "Ge", "Ge", "Ge", "Ge", "Ge", "Ge", "Ge", "Ge", "Ge", "Ge", "Ge", "Ge", "Ge", "Ge", "Ge", "Ge", "Ge", "Ge", "Ge", "Ge", "Ge", "Ge", "Ge", "Ge", "Ge", "Ge", "Ge", "Ge", "Ge", "Ge", "Ge", "Ge", "Ge", "Ge", "Ge", "Ge", "Ge", "Ge", "Ge", "Ge", "Ge", "Ge", "Ge", "Ge", "Ge", "Ge", "Ge", "Ge", "Ge", "Ge", "Ge", "Ge", "Ge", "Ge", "Ge", "Ge", "Ge", "Ge", "Ge", "Ge", "Ge", "Ge", "Ge", "Ge", "Ge", "Ge", "Ge", "Ge", "Ge", "Ge", "Ge", "Ge", "Ge", "Ge", "Ge", "Ge", "Ge", "Ge", "Ge", "Ge", "Ge", "Ge", "Ge", "Ge", "Ge", "Ge", "Ge", "Ge", "Ge", "Ge", "Ge", "Ge", "Ge", "Ge", "Ge", "Ge", "Ge", "Ge", "Ge", "Ge", "Ge", "Ge", "Ge", "Ge", "H", "Y", "Y", "Y", "Y", "Y", "Y", "Y", "Ge", "H", "H", "H", "H", "H", "H", "H", "H", "H", "H", "H", "H", "H", "H", "H", "H", "Y", "Y", "Y", "Y", "Y", "Y", "Y", "Y", "H", "H", "H", "H", "H", "H", "H", "H", "H", "H", "H", "H", "H", "H", "H", "H", "Y", "Y", "Y", "Y", "Y", "Y", "Y", "Y", "H", "H", "H", "H", "H", "H", "H", "H", "H", "H", "H", "H", "H", "H", "H", "H", "Y", "Y", "Y", "Y", "Y", "Y", "Y", "Y", "H", "H", "H", "H", "H", "H", "H", "H", "H", "H", "H", "H", "H", "H", "H", "H"], "cartesian_positions_angstrom": [[-4.248, 5.381, -16.913], [-4.236, 1.89, -17.0], [-7.707, 1.902, -17.002], [-11.196, 1.902, -16.813], [-0.713, 1.879, -16.83], [-0.688, 5.335, -16.804], [-7.702, -1.565, -16.888], [-11.239, -1.592, -16.808], [-8.955, 0.178, -16.431], [-3.049, 0.153, -16.414], [-5.962, 5.0, -15.766], [-5.98, 3.036, -16.454], [-4.084, 3.53, -15.54], [-2.493, 5.316, -15.463], [-12.982, 1.879, -15.408], [-12.999, -1.567, -15.417], [-0.557, 3.634, -15.331], [-9.415, 1.971, -15.384], [-9.374, -1.612, -15.376], [-0.941, 0.144, -15.413], [-11.388, 3.639, -15.342], [-2.492, 1.898, -15.356], [-10.955, 0.161, -15.383], [-7.809, 3.671, -15.337], [-6.0, 0.452, -15.171], [-8.764, 0.213, -14.188], [-5.888, 3.519, -14.278], [-3.285, 0.124, -14.171], [-12.623, 0.167, -14.079], [-13.312, -3.308, -14.115], [-2.388, 3.668, -14.144], [-9.637, 3.664, -14.089], [-4.113, 4.938, -13.888], [-6.14, -1.193, -12.175], [-7.994, 2.295, -12.013], [-11.956, 2.272, -11.941], [-4.028, 2.283, -12.013], [-0.109, 2.262, -11.995], [-1.895, 5.765, -11.967], [-10.129, -1.166, -11.99], [-4.073, -0.072, -11.119], [-6.019, 3.483, -11.055], [-8.06, -0.029, -11.048], [-12.109, -0.048, -11.014], [-13.989, 3.444, -11.001], [-2.054, 3.447, -11.013], [-9.983, 3.461, -11.014], [-4.028, 0.002, -8.649], [-6.014, 3.455, -8.601], [-8.027, 0.018, -8.601], [-12.052, 0.018, -8.57], [-14.039, 3.499, -8.562], [-2.017, 3.484, -8.57], [-10.022, 3.497, -8.572], [-6.016, 1.148, -7.781], [-4.026, 4.642, -7.79], [-2.025, 1.153, -7.791], [-8.006, 4.643, -7.789], [-10.031, 1.165, -7.784], [-12.033, -2.306, -7.772], [-0.01, 4.644, -7.776], [-8.027, 4.634, -5.325], [-4.013, 4.634, -5.325], [-6.02, 1.158, -5.325], [0.0, 4.634, -5.325], [-2.007, 1.158, -5.325], [-10.033, 1.158, -5.325], [-12.04, -2.317, -5.325], [-6.02, -1.158, -4.506], [-2.007, 5.793, -4.506], [-4.013, 2.317, -4.506], [-12.04, 2.317, -4.506], [0.0, 2.317, -4.506], [-8.027, 2.317, -4.506], [-10.033, -1.158, -4.506], [-6.02, -1.158, -2.048], [-2.007, 5.793, -2.048], [-4.013, 2.317, -2.048], [-12.04, 2.317, -2.048], [0.0, 2.317, -2.048], [-8.027, 2.317, -2.048], [-10.033, -1.158, -2.048], [-4.013, 0.0, -1.229], [0.0, 6.951, -1.229], [-2.007, 3.476, -1.229], [-10.033, 3.476, -1.229], [-12.04, 0.0, -1.229], [-6.02, 3.476, -1.229], [-8.027, 0.0, -1.229], [-4.013, 0.0, 1.229], [0.0, 6.951, 1.229], [-2.007, 3.476, 1.229], [-10.033, 3.476, 1.229], [-12.04, 0.0, 1.229], [-6.02, 3.476, 1.229], [-8.027, 0.0, 1.229], [-2.007, 1.158, 2.048], [-12.04, -2.317, 2.048], [0.0, 4.634, 2.048], [-8.027, 4.634, 2.048], [-10.033, 1.158, 2.048], [-4.013, 4.634, 2.048], [-6.02, 1.158, 2.048], [-2.007, 1.158, 4.506], [-12.04, -2.317, 4.506], [0.0, 4.634, 4.506], [-8.027, 4.634, 4.506], [-10.033, 1.158, 4.506], [-4.013, 4.634, 4.506], [-6.02, 1.158, 4.506], [0.0, 2.317, 5.325], [-10.033, -1.158, 5.325], [-12.04, 2.317, 5.325], [-6.02, -1.158, 5.325], [-8.027, 2.317, 5.325], [-2.007, 5.793, 5.325], [-4.013, 2.317, 5.325], [-14.04, -1.183, 7.777], [-2.017, 5.767, 7.773], [-4.02, 2.297, 7.787], [-6.044, -1.183, 7.791], [-12.022, 2.309, 7.794], [-10.022, -1.182, 7.793], [-8.033, 2.312, 7.784], [-12.033, -0.024, 8.571], [-4.029, -0.036, 8.574], [-0.01, 6.912, 8.565], [-1.998, 3.442, 8.572], [-8.036, 0.003, 8.611], [-6.024, 3.44, 8.612], [-10.02, 3.456, 8.656], [-12.0, -0.004, 11.015], [-4.071, -0.018, 11.018], [-0.065, -0.003, 11.006], [-1.947, 3.49, 11.018], [-8.034, -0.05, 11.07], [-5.994, 3.464, 11.065], [-9.979, 3.51, 11.132], [-12.154, -2.325, 11.964], [-3.926, 4.608, 11.993], [-2.1, 1.17, 11.946], [-10.03, 1.152, 12.022], [-13.946, 1.178, 12.0], [-6.06, 1.143, 12.025], [-7.912, 4.612, 12.201], [-9.949, -1.531, 13.932], [-4.428, -0.236, 14.096], [-11.675, -0.248, 14.15], [-1.434, 3.267, 14.084], [-0.759, 6.74, 14.121], [-10.815, 3.288, 14.182], [-8.178, -0.098, 14.279], [-5.264, 3.212, 14.202], [-8.058, 2.936, 15.11], [-6.257, -0.242, 15.341], [-3.115, 3.265, 15.378], [-2.679, -0.21, 15.347], [-11.575, 1.516, 15.37], [-4.691, 5.044, 15.385], [-13.112, 3.276, 15.405], [-13.506, -0.21, 15.334], [-4.645, 1.451, 15.399], [-1.085, 1.552, 15.413], [-1.068, 4.997, 15.422], [-11.58, -1.892, 15.472], [-9.983, -0.104, 15.545], [-8.099, -1.629, 15.721], [-11.005, 3.272, 16.411], [-5.111, 3.251, 16.439], [-8.083, 0.299, 16.522], [-6.369, 4.994, 16.884], [-2.829, 5.019, 16.812], [-13.377, -1.912, 16.807], [-13.354, 1.544, 16.832], [-2.869, 1.523, 16.817], [-9.812, -1.951, 16.903], [-6.359, 1.518, 17.001], [-9.825, 1.531, 17.0], [-8.086, -1.934, 18.283], [-11.622, -1.944, 18.2], [-1.098, 1.542, 18.144], [-4.562, 1.536, 18.249], [-8.091, 1.547, 18.373], [-11.635, 1.549, 18.228], [-1.083, 5.008, 18.151], [-4.58, 5.004, 18.22], [-9.805, 3.304, 18.335], [-13.328, 3.289, 18.184], [-2.843, -0.214, 18.193], [-6.352, -0.24, 18.298], [-9.833, -0.222, 18.304], [-13.382, -0.199, 18.19], [-2.892, 3.275, 18.185], [-6.375, 3.287, 18.327], [-11.619, -0.204, 19.574], [-1.098, 3.273, 19.544], [-4.591, 3.274, 19.67], [-8.089, 3.279, 19.691], [-11.61, 3.284, 19.637], [-1.086, -0.198, 19.534], [-4.586, -0.212, 19.599], [-8.09, -0.206, 19.717], [-9.877, -0.198, 20.97], [-13.391, -0.21, 20.883], [-2.824, 3.285, 20.943], [-6.331, 3.275, 21.024], [-9.864, 3.257, 20.984], [-13.395, 3.28, 20.889], [-2.822, -0.212, 20.928], [-6.316, -0.21, 21.011], [-11.61, -1.927, 20.95], [-1.097, 1.532, 20.911], [-4.605, 1.523, 20.991], [-8.084, 1.54, 21.05], [-11.595, 1.528, 20.961], [-1.112, 5.017, 20.922], [-4.604, 5.018, 21.008], [-8.077, -1.945, 21.043], [-13.383, 1.539, 22.21], [-2.842, 5.02, 22.338], [-6.341, 5.006, 22.401], [-9.862, -1.952, 22.294], [-13.385, -1.945, 22.245], [-2.838, 1.534, 22.263], [-6.331, 1.534, 22.392], [-9.854, 1.534, 22.36], [-11.646, 1.555, 23.632], [-1.068, 5.05, 23.641], [-4.584, 5.023, 23.744], [-8.146, -1.958, 23.752], [-11.664, -1.97, 23.592], [-1.057, 1.522, 23.603], [-4.535, 1.535, 23.752], [-8.093, 1.531, 23.745], [-13.382, -0.206, 23.562], [-2.866, 3.271, 23.686], [-6.329, 3.266, 23.793], [-9.846, 3.274, 23.731], [-13.389, 3.26, 23.647], [-2.851, -0.196, 23.717], [-6.345, -0.201, 23.786], [-9.837, -0.218, 23.704]]}}], "notes_on_the_results": {"notes": ["at electron barriers under 0.28 eV the Fermi level is inside r²SCAN's own conduction band, whose electrons may hold the barrier up", "at hole barriers under 0.02 eV the Fermi level is inside r²SCAN's own valence band, whose holes may hold the barrier up", "in 2 of its 4 cells the two crystals have mixed, so the interface isn't abrupt: the barrier there is that of the mixed layer found, and not of the contact's own crystal and face, and the interface energy includes the heat of that reaction, as far as this thin cell and short search let it go", "the search could add or remove atoms at the chemical potentials given, as if from a reservoir, and the interface energy includes what that gained; had the two crystals been their only source, with pure elements left over, the same cells would give 1.01 J/m², or less if those elements reacted in turn"]}, "run_times": ["structure search with the learned potential PET-MAD, 8 runs (106 to 247 atoms): 748 to 2,027 s each on 16 vCPUs (AMD EPYC, Intel Xeon).", "r²SCAN relaxation in our DFT code, 3 runs (179 to 192 atoms): 159 to 591 s each on 16 vCPUs (AMD EPYC, Intel Xeon).", "r²SCAN single point in our DFT code (179 atoms): 460 s on 60 vCPUs (Intel Xeon).", "r²SCAN single point in our DFT code (183 atoms): 178 s on 16 vCPUs (Intel Xeon).", "r²SCAN single point in our DFT code, 2 runs (192 to 242 atoms): 114 to 205 s each on 60 vCPUs (AMD EPYC, Intel Xeon).", "r²SCAN relaxation in our DFT code (242 atoms): 479 s on 60 vCPUs (Intel Xeon)."]}